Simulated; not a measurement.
{"formula": "LiAsF6", "space_group": "R-3", "property": "point defect", "of": {"defect": "interstitial As"}, "method": {"name": "HSE06 supercell at one k-point, with the atoms held where r²SCAN left them after a search in PBEsol, and corrected for its size", "program": "VASP 6.6.1, with our DFT code for the band gap and the permittivities, and pydefect 0.10.1 for the correction"}, "notes": ["Charges from +3 to +1 were calculated, in a supercell of 64 atoms whose images lie 9.9 Å apart. There, at one mean-value k-point, away from Γ, VASP relaxed twelve defect structures with PBEsol, and then, with r²SCAN, the best at each charge that the defect held. A relaxation stops, often at its first step in the second functional, once it is predicted to gain under 4 meV more in the first or 8 meV in the second, and that gain is counted. One that runs out of steps may have up to 50 meV left. The size correction (after Kumagai and Oba) uses a static permittivity of 4.9 to 5.4 by axis.", "The search stops at a charge of +3, though the defect has more electrons to lose. So a level may be missing where the Fermi level is low.", "The remaining notes are on the crystal's structure and ground state.", "The gap of a halide in r²SCAN is typically 25 to 35% too narrow, by our tests."], "caution": "Some of these results are doubtful; see the notes after them.", "structure": {"cell": {"a": 4.943, "c": 13.069}, "sites": [["Li", "3a", 0, 0, 0], ["As", "3b", 0, 0, 0.5], ["F", "18f", 0.0289, 0.4009, 0.2435]], "relaxed_in": "r²SCAN", "starting_structure": "a calculated one from the Materials Project"}, "values": {"host_band_gap_eV": 8.38, "stable_charges": null, "transition_levels": [{"charges": "+3/+1", "above_valence_band_eV": null, "below_conduction_band_eV": null}, {"charges": "+1/0", "above_valence_band_eV": null, "below_conduction_band_eV": null}]}, "ground_state": {"method": "r²SCAN", "program": "our DFT code", "energy_above_hull_meV_per_atom": 0, "magnetic_order": "none"}, "repeats": [{"of": "the study of a defect in HSE06", "report": ["Where the record gives no value, any figure that this repeat has for it isn't a value either.", "Our DFT code repeated one HSE06 run for each charge that counts, on the structure that was picked from VASP's runs, with its own PAW files. Counting from the valence-band top, it has (+3/+1) at 2.80 eV (2.72 eV); (+1/0) not settled (not settled). VASP's values are in brackets. The gap, the step from the supercell's k-point to the true valence-band top and the permittivity weren't repeated. Our DFT code's orbitals weren't examined, so VASP's runs decide which states count.", "The repeat doesn't remove any doubt that the notes give."], "run_times": {"this_calculation": ["Our DFT code, HSE06 single point, 4 runs (1 k-point): from 27 s (65 atoms, charged cell) to 95 s (65 atoms, spin-polarised, charged cell) on 16 vCPUs (Intel Xeon), summing to 4.0 min.", "pydefect, finite-size charge corrections, 3 runs: 2 s each on 4 vCPUs (AMD EPYC), summing to 6 s.", "Our DFT code, r²SCAN single point with band energies (8 atoms, 6×6×6 k-mesh, bands at 26 k-points): 11 s on 4 vCPUs (Intel Xeon).", "Together these used 65 vCPU-minutes."]}}], "notes_on_the_results": {"notes": ["VASP then ran HSE06 on three of the defect's structures and on the perfect cell, with the atoms held. Those are the states that were stable in r²SCAN or might become so, and the hybrid hasn't tested any other charge. The valence-band top is the perfect cell's highest level, moved by r²SCAN's step from its k-point to the true top, and the gap of 8.4 eV is HSE06's by our DFT code.", "The study in r²SCAN has these doubts. At a charge of +3, but for the move of the valence-band top to HSE06's, holes are bound hardly more deeply than in the perfect crystal, if at all, and may lie on the host. So that charge isn't counted. Whether a charge more positive than +1 is stable isn't known, since that turns on an energy that this method can't give. No charge more negative than +1 was calculated. The defect may rearrange again to take more carriers, so which of those are stable isn't known. The hybrid ran only on its structures, so a level beside a charge of +3 and 0 isn't settled here either.", "As the Fermi level rises through the gap, the defect's charge seems to go from +3 to +1, then 0. (+3/+1) isn't settled, and came out 2.72 eV above the valence-band top and 5.66 eV below the conduction-band bottom. It takes more than one electron at once (negative U), and there the charge +2 lies 0.49 eV higher. (+1/0) isn't settled: at a charge of 0, its electron might trap itself in so polar a crystal, and no distortion that would trap it was calculated. It isn't known whether the defect can turn negative.", "Counting from the valence-band top, the study from r²SCAN's energies, in the same gap, has (+3/+1) at 2.72 eV; (+1/0) not settled. Not all of that study's levels are settled.", "At a charge of +3, it has 3 F at 1.86 Å, and one Li atom has moved 2.0 Å away from it. At a charge of +1, it has 3 F at 1.80 Å.", "Only its likeliest places were calculated, so a lower one may have been missed. At a charge of +3 it has pushed one Li so far that it may have taken that atom's site, and left that atom as the interstitial. The two may then cost less apart. Only the nearest neighbours are listed, so longer bonds may be left out.", "HSE06 often makes so wide a gap too narrow, by a few tenths of an eV or, in the widest, by over 2 eV, so levels may lie further from one edge or both than is given, and one just inside the true gap may be missed."], "on_the_method": {"known_error": "This sort of defect wasn't checked systematically, but donors' levels deeper than 0.1 eV were 0.3 eV from measured ones on average, and anion vacancies' 0.5 eV."}}, "run_times": {"this_property": ["Our DFT code, r²SCAN single point (8 atoms, 100 k-points): 5 s on 4 vCPUs (Intel Xeon).", "Our DFT code, HSE06 single point with band energies (8 atoms, 4×4×4 k-mesh, bands at 2 k-points): 12 s on 16 vCPUs (Intel Xeon).", "Our DFT code, r²SCAN single point with band energies (8 atoms, 6×6×6 k-mesh, bands at 4 k-points): 7 s on 4 vCPUs (Intel Xeon).", "Our DFT code, r²SCAN DFPT Γ-point phonons, permittivity and Born charges with their ground state (8 atoms, 100 k-points, further k-points of its own for the field's response): 9 s on 16 vCPUs (AMD EPYC).", "pydefect, finite-size charge corrections, 18 runs: 2 to 3 s each on 4 vCPUs (AMD EPYC), summing to 49 s.", "Its runs, timed or not, include those on the perfect crystal, and the semilocal search for the defect's structures."]}}